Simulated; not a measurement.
{"formula": "La4SnSi", "space_group": "P2_1/m", "property": "electric field gradients and quadrupole couplings", "method": {"name": "r²SCAN", "program": "dft", "known_error": "These runs use the DFT code's usual PAW data, as the ground state did."}, "notes": ["The gradients are for atoms at rest. Vzz is the tensor's principal value of largest size. A coupling is the size of eQVzz/h, for the isotope's tabulated quadrupole moment Q (Stone, IAEA, INDC(NDS)-0833, 2021). A site's number counts its element's sites in the structure's order.", "Spin–orbit coupling is left out, which can move the gradients at and beside Sn. In our tests it moved some heavy elements' by next to nothing, and Bi's in Bi₂Se₃ by over half.", "The gradients are those of the magnetic state, whose order, uneven filling of the orbitals or slight distortion can give a site a gradient or an asymmetry that the structure's symmetry forbids. Where it makes a site's atoms differ, the largest is given. An NQR line leaves out the hyperfine field of that order, which would split it.", "The remaining notes are on the crystal's structure and ground state.", "r²SCAN can give a metal moments that are too large, or that the real one lacks, and can choose the wrong order."], "caution": "Some of these results are doubtful; see the notes after them.", "values": {"sites": {"La1": {"Vzz_1e21_V_per_m2": -11.3, "asymmetry": 0.39, "Vzz_axis": "towards a neighbouring Si", "isotope": "139La", "quadrupole_coupling_size_MHz": 56.4, "highest_NQR_line_MHz": 11.9}, "La2": {"Vzz_1e21_V_per_m2": 5.59, "asymmetry": 0.96, "Vzz_axis": "towards a neighbouring Sn", "isotope": "139La", "quadrupole_coupling_size_MHz": 27.9, "highest_NQR_line_MHz": 5.37}, "La3": {"Vzz_1e21_V_per_m2": 14.0, "asymmetry": 0.61, "Vzz_axis": "at 70° to its shortest bond (to Si)", "isotope": "139La", "quadrupole_coupling_size_MHz": 69.6, "highest_NQR_line_MHz": 14.3}, "Sn": {"Vzz_1e21_V_per_m2": 5.01, "asymmetry": 0.78}, "Si": {"Vzz_1e21_V_per_m2": 1.95, "asymmetry": 0.76}}}, "structure": {"cell": {"a": 5.977, "b": 7.031, "c": 9.109, "beta": 101.16}, "sites": [["La", "2e", 0.1629, 0.25, 0.0477], ["La", "2e", 0.7917, 0.25, 0.6279], ["La", "4f", 0.3285, 0.5238, 0.7475], ["Sn", "2e", 0.2255, 0.25, 0.4181], ["Si", "2e", 0.6551, 0.25, 0.9478]], "relaxed_in": "r²SCAN", "starting_structure": "a calculated one from the Alexandria database"}, "ground_state": {"method": "r²SCAN", "program": "dft", "energy_above_hull_meV_per_atom": 62, "magnetic_order": "ferromagnetic", "kind_of_order_is_decided_in_this_method": false}, "notes_on_the_results": {"notes": ["At Sn and Si, a coarser mesh of k-points may change the gradient by up to a quarter, or by 0.04 × 10²¹ V/m² where it is small.", "Where the asymmetry is near 1, Vzz's sign and axis say little.", "The remaining notes are on the crystal's structure and ground state.", "The magnetic order is undecided, since a rougher run with opposed spins, which are slight within the atomic spheres, ended near or below parallel spins and wasn't followed up."]}, "run_times": {"this_property": ["r²SCAN single point with electric field gradients (12 atoms, 528 k-points, spin-polarised): 11 min on 16 vCPUs (Intel Xeon).", "r²SCAN single point with electric field gradients on a coarser k-mesh as a check (12 atoms, 270 k-points, spin-polarised): 3.6 min on 16 vCPUs (Intel Xeon).", "Together these used 3.8 vCPU-hours."]}}